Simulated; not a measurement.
{"formula": "Y2NiGa3", "space_group": "Pmm2", "property": "orbital make-up of the electronic states", "method": {"name": "r²SCAN, with Löwdin's projections of the states", "program": "our DFT code", "known_error": "In our tests on 61 crystals, our DFT code and VASP agreed within 0.05 eV on a centre and 1 point on a share nine times in ten, but another choice of orbitals often changes a share by 10 to 60% of itself, and typically moves a centre by 0.1 eV, or by 0.3 for an early metal's d and 0.7 for a metal's p."}, "notes": ["Our DFT code projects the states on free atoms' orbitals, made orthogonal by Löwdin's method, and our own script averages over energy, so counts and shares are approximate.", "A shell's centre is the mean energy of the middle 80% of its filled states, over all its element's atoms, and its marks are the means around their 10% and 90% points. Its count includes its share of the bonds, so a formally empty shell has one too.", "Energies are from the Fermi level, and states are counted down to −12 eV, or −17 for Y 4d, Ga 4s and Ga 4p. A shell may have gaps between its marks, so its centre is a mean and needn't be a level. Weight in a distant band can pull a mark far out, and the centre too.", "Densities of states are of both spins, and are converged to about 5%, except beside narrow peaks and in dips. Those at the Fermi level are averaged over about 0.1 eV, so beside a steep edge they take in its tail.", "The rest of the states lies in shells that aren't named, such as most elements' outer s, or in no orbital, as between the atoms. Most metals' empty p shells aren't projected on, so their neighbours' counts and shares take in part of that weight.", "The d shell of Y is wide enough to take in part of the neighbours' states, so its weight in the filled states and at the Fermi level can be too high."], "caution": "The crystal's structure or ground state is in some doubt; see the notes after the results.", "values": {"filled_shells": {"Y 4d": {"electrons_per_atom": 2.1, "centre_eV": -2.35, "lower_mark_eV": -6.6, "upper_mark_eV": -0.3}, "Ni 3d": {"electrons_per_atom": 8.9, "centre_eV": -1.77, "lower_mark_eV": -2.6, "upper_mark_eV": -0.9}, "Ga 4s": {"electrons_per_atom": 1.1, "centre_eV": -6.82, "lower_mark_eV": -8.9, "upper_mark_eV": -3.1}, "Ga 4p": {"electrons_per_atom": 2.3, "centre_eV": -2.63, "lower_mark_eV": -6.6, "upper_mark_eV": -0.6}}, "states_at_the_fermi_level_per_eV_per_atom": 0.5, "mean_states_per_eV_per_atom_in_ranges_from_the_fermi_level": {"−1.5 to 0 eV": 0.73, "−0.3 to 0 eV": 0.51, "0 to 0.3 eV": 0.5, "0 to 1.5 eV": 0.48}, "shares_at_the_fermi_level_percent": {"Y 4d": 43, "Ga 4p": 33, "Ni 3d": 17, "Ga 4s": 1, "the rest": 5}, "states_at_the_fermi_level_per_eV_per_atom_of_its_element": {"Y 4d": 0.64, "Ni 3d": 0.51, "Ga 4s": 0.014, "Ga 4p": 0.33}}, "structure": {"cell": {"a": 3.675, "b": 4.265, "c": 7.45}, "sites": [["Y", "1a", 0, 0, 0], ["Y", "1b", 0, 0.5, 0.4682], ["Ni", "1c", 0.5, 0, 0.3116], ["Ga", "1c", 0.5, 0, 0.6358], ["Ga", "1d", 0.5, 0.5, 0.1568], ["Ga", "1d", 0.5, 0.5, 0.8173]], "relaxed_in": "r²SCAN", "starting_structure": "a calculated one from the Alexandria database"}, "ground_state": {"method": "r²SCAN", "program": "our DFT code", "energy_above_hull_meV_per_atom": 34, "magnetic_order": "none"}, "notes_on_the_results": {"notes": ["Within 1.5 eV of the Fermi level the density of states, per eV and atom and averaged over about 0.1 eV, is highest (1.37) at the lower end of that range. Within 1.5 eV of the Fermi level it is lowest (0.39) at +1.35 eV.", "The remaining notes are on the crystal's structure and ground state.", "The crystal lies 34 meV per atom above another structure of this formula, one built by analogy with a form of Lu₂CoGa₃, in space group P6_3/mmc."]}, "run_times": {"this_property": ["Our DFT code, r²SCAN single point with density of states (6 atoms, 400 k-points, 2,592-point k-mesh for the density of states): 47 s on 16 vCPUs (Intel Xeon)."]}}